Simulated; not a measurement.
{"material": "amorphous Zn₄₆Ga₂₃In₁₇W₁₄ oxide", "nominal_atomic_percent": {"Ga": 9.27, "In": 6.85, "O": 59.68, "W": 5.65, "Zn": 18.55}, "how_its_cells_were_made": "The learned potential PET-MAD-S 1.6 cooled 6 melts of about 100 atoms (starting temperature 2900 to 3500 K) at 63 to 78 K/ps, with its pressure corrected to DFT's, to 45% of their starting temperature, and then to 300 K in a few ps. VASP, in r²SCAN+rVV10 without spin, then relaxed each glass's atoms and volume at 0 K. Springs kept the hot anions from pairing. So fast a quench leaves more disorder than a real glass has, and the composition may really crystallise or unmix.", "cells": 6, "density": {"method": "The volume that VASP's r²SCAN+rVV10 gave after the learned potential's quench.", "known_error": "It was 4% from the measured density (root mean square) in 45 oxide glasses and dense films.", "g_per_cm3": 6.09}, "thermal_conductivity": {"method": "Calculated by the harmonic theory of Allen and Feldman, in r²SCAN+rVV10 without spin, by our plane-wave PAW DFT code. That relaxed each cell's atoms again at its volume, to 0.003 eV/Å, and found its force constants by perturbation theory, at 500 eV and Γ. They were interpolated to 4×4×4 wavevectors, with the long-ranged forces of the Born charges. A mode's diffusivity sums its couplings to the others by the heat flux, and we gave that sum's delta function a Gaussian's standard deviation of 0.94 to 1 meV, which is four spacings of the lower half of the modes. The modes have Bose–Einstein statistics, and the structure is frozen at every temperature. Anharmonicity, the long free paths of sound waves, any electrons' heat and a film's interfaces are left out.", "known_error": "It usually reads low, and it failed its check on films. For about 55 bulk oxide glasses at room temperature, it gave a median 0.8 of the measured value, and 0.65 to 1.1 for eight in ten. About a quarter of those were measured as diffusivities, which we multiplied by our own heat capacities. For 19 oxide and nitride films the median was 0.8 too, but that range was 0.5 to 1.6, and it predicted the changes between one laboratory's films no better than assuming none. In–Zn and In–Ga–Zn oxides read 0.45 to 0.75, and no oxide of Hf or Zr could be checked. Other temperatures are nearly unchecked, and the cold values can be much lower still, as Si₃N₄'s was at 100 K.", "numerical_tests": "In tests on three to fourteen oxide cells each, other k-points, a higher cutoff or HSE06 moved the value at 300 K by under 2%. Twice the atoms moved Al₂O₃'s by 2%, and SiO₂'s by −1 ± 8%. VASP's force constants, with our own sum, agreed within 3% in two cells.", "at_300_k_w_per_m_k": 0.683, "its_standard_error_over_the_cells": 0.02, "by_cell_at_300_k_w_per_m_k": {"1": 0.745, "2": 0.628, "3": 0.667, "4": 0.641, "5": 0.661, "6": 0.754}, "thermal_diffusivity_at_300_k_mm2_per_s": 0.271, "by_temperature_w_per_m_k": {"100 K": 0.41, "150 K": 0.524, "200 K": 0.597, "250 K": 0.648, "300 K": 0.683, "400 K": 0.726, "500 K": 0.75, "600 K": 0.764}}, "minimum_thermal_conductivity": {"method": "Cahill and Pohl's formula, for comparison, with the speeds of sound from Voigt's averages of VASP's r²SCAN+rVV10 elastic constants. For those a learned potential proposed how the ions follow a strain.", "known_error": "For about 75 oxides and nitrides, the value at 300 K was a median 1.0 times the measured one, and 0.7 to 1.6 for eight in ten. Such cells' Young's moduli average about a fifth under the measured ones, so the speeds are probably a tenth low.", "longitudinal_and_transverse_speeds_km_per_s": [4.3, 2.26], "at_300_k_w_per_m_k": 0.83, "at_high_temperature_w_per_m_k": 0.9}, "thermodynamics": {"method": "Our harmonic sums over the same r²SCAN+rVV10 modes of our DFT code, at constant volume.", "known_error": "They weren't checked against measurements. They leave out anharmonicity, expansion, the glass transition and the configurational entropy.", "heat_capacity_j_per_g_k": {"100 K": 0.195, "150 K": 0.276, "200 K": 0.336, "250 K": 0.381, "300 K": 0.414, "400 K": 0.457, "500 K": 0.482, "600 K": 0.497}, "vibrational_entropy_at_300_k_j_per_k_and_mole_of_atoms": 22.3, "zero_point_energy_mev_per_atom": 64.9}, "vibrations": {"method": "Our sums over the same harmonic r²SCAN+rVV10 modes and Allen–Feldman diffusivities of our DFT code, with the cells pooled. A participation ratio is 1 where all atoms share a mode's energy equally.", "known_error": "They weren't checked against measurements. In four cells of various glasses, VASP's wavenumbers agreed within about 5 cm⁻¹ (root mean square). So small a cell describes the lowest band poorly, and overstates a localised mode's participation ratio.", "columns": ["per cent of the modes", "their mean diffusivity in mm²/s", "per cent of the conductivity at 300 K", "their mean participation ratio at Γ", "per cent of the infrared intensity at Γ, by the Born charges of every cell"], "by_wavenumber_per_cm": {"0 to 100": [12.8, 0.442, 26.8, 0.28, 1.5], "100 to 200": [22.1, 0.337, 34.2, 0.37, 6.2], "200 to 300": [15.8, 0.243, 16.4, 0.39, 10.5], "300 to 400": [12.4, 0.182, 8.6, 0.27, 14.7], "400 to 500": [10.3, 0.166, 5.6, 0.19, 18.7], "500 to 600": [9.2, 0.16, 4.1, 0.15, 15.6], "600 to 700": [7.8, 0.138, 2.5, 0.12, 13.1], "700 to 800": [5.2, 0.135, 1.3, 0.08, 10.7], "800 to 900": [2.7, 0.113, 0.4, 0.07, 6.2], "900 to 1000": [1.5, 0.039, 0.1, 0.04, 2.5], "1000 to 1100": [0.2, 0.006, 0.0, 0.02, 0.3]}}, "dielectric_response": {"method": "Perturbation theory in r²SCAN+rVV10 by our DFT code, on a shifted 2×2×2 mesh, with the ions' part from the harmonic modes at Γ. One soft mode can dominate that part in a cell, so these are medians over every cell.", "known_error": "These weren't themselves checked against measurements. In 356 oxide cells both constants were a median 2% above those of a method in VASP, whose static constant erred by about 25% against measured oxides. That one was 1.6 to 1.8 times too high for five of nine films with much La or Zr, and only 0.4 to 0.6 of the four highest measured constants, those of Nb₂O₅, SrTa₂O₆, LaLuO₃ and a bismuth borate.", "electronic_dielectric_constant": 3.96, "static_dielectric_constant": 13.9, "mean_born_charges_e": {"Ga": 2.93, "In": 3.35, "O": -2.02, "W": 5.35, "Zn": 2.18}}, "run_times": ["r²SCAN+rVV10 relaxation, perturbation theory with a field and Allen–Feldman sums in our DFT code, 6 runs (96 to 102 atoms): 582 to 767 s each on 16 vCPUs (AMD EPYC)."]}